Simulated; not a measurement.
{"formula": "Lu3TaO7", "space_group": "C222_1", "property": "band gap under pressure", "method": {"name": "r²SCAN, from cells of slightly less and more volume with the shape and atoms relaxed, at 0 K", "program": "dft", "known_error": "In our tests of r²SCAN on nine mostly stiff crystals without moments, the gap's dE/d ln V was on average 1.0 eV from the measured one and its dE/dP 7 meV per GPa, though a soft crystal's error per GPa can be many times that."}, "notes": ["The slopes leave out spin–orbit coupling, which can change them.", "The remaining notes are on the crystal's structure and ground state.", "In a wide-gap oxide of Ti, V, Nb, Ta, Mo or W, the gap in r²SCAN is typically 0 to 15% below the measured edge of absorption, by our tests.", "With spin–orbit coupling a gap in r²SCAN is usually too narrow, so it needn't be nearer the real one than the gap without."], "caution": "Some of these results are doubtful; see the notes after them.", "structure": {"cell": {"a": 7.437, "b": 10.325, "c": 7.306}, "sites": [["Lu", "4a", 0.0393, 0, 0], ["Lu", "8c", 0.2321, 0.2675, 0.7595], ["Ta", "4a", 0.5028, 0, 0], ["O", "4b", 0, 0.1291, 0.25], ["O", "4b", 0, 0.5727, 0.25], ["O", "4b", 0, 0.8596, 0.25], ["O", "8c", 0.1794, 0.3698, 0.0477], ["O", "8c", 0.2075, 0.3763, 0.475]], "relaxed_in": "r²SCAN", "starting_structure": "a calculated one from the Materials Project"}, "values": {"gap_slope_with_pressure_meV_per_GPa": -3.7, "gap_slope_with_log_volume_eV": 0.57, "least_direct_gap_slope_with_log_volume_eV": null, "hydrostatic_bulk_modulus_GPa": 156}, "ground_state": {"method": "r²SCAN", "program": "dft", "energy_above_hull_meV_per_atom": 14, "band_gap_eV": 3.82, "band_gap_with_spin_orbit_eV": 3.69, "magnetic_order": "none"}, "notes_on_the_results": {"notes": ["With 2% less and more volume (steps of 0.02 in ln V), and the shape and atoms relaxed, the pressure changes by +3.23 and −3.00 GPa, which is a bulk modulus of 156 GPa. Each 1% of volume changes a by 0.53%, b by 0.28% and c by 0.19%.", "The r²SCAN gap changes by −13 meV when squeezed and by +10 meV when stretched, so dE/d ln V is 0.57 eV and dE/dP is −3.7 meV per GPa.", "The least direct gap changes by −102 meV when squeezed and by +8 meV when stretched. Those make no single slope. The squeezed side alone gives a dE/d ln V of 5.09 eV and the stretched side 0.42, and neither counts as a result.", "A slope of under 1 eV in the volume is within the method's error, so even its sign is unsure.", "The remaining notes are on the crystal's structure and ground state.", "Another structure of this formula, one built by analogy with a form of Er₃TaO₇, in space group P-1, lies 6 meV per atom below the crystal."]}, "run_times": {"this_property": ["r²SCAN relaxation in a fixed cell, 6 runs (22 atoms, 144 k-points): from 22 s (1 step) to 54 s (5 steps) on 16 vCPUs (AMD EPYC), summing to 3.9 min.", "r²SCAN single point with band energies, 3 runs (22 atoms, 36 k-points, bands at 36 k-points): 16 to 19 s each on 16 vCPUs (AMD EPYC), summing to 51 s.", "Together these used 77 vCPU-minutes."]}}